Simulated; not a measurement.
{"formula": "Zr2RhIn", "space_group": "P4/mmm", "property": "Bader charges", "method": {"name": "r²SCAN, with Bader's analysis of the density", "program": "our DFT code", "known_error": "In our tests on over 100 crystals, our DFT code's and VASP's mean charges of an element differed by 0.01 e in the median, and by about 0.3 e at most, in perchlorates, where our DFT code's match a calculation with all the electrons."}, "notes": ["A Bader charge is not an oxidation state: in a salt it's usually smaller, and in an alloy it also counts how the atoms share the space.", "Our own script averages the atoms' charges, and gives any maximum of the density on a bond between two like atoms of a non-metal or metalloid to those atoms.", "Electrons between the atoms, as in an electride, count as an atom's unless the density has a maximum there."], "caution": "The crystal's structure or ground state is in some doubt; see the notes after the results.", "structure": {"cell": {"a": 3.089, "c": 8.309}, "sites": [["Zr", "2g", 0, 0, 0.2179], ["Rh", "1c", 0.5, 0.5, 0], ["In", "1d", 0.5, 0.5, 0.5]], "relaxed_in": "r²SCAN", "starting_structure": "a calculated one from the Alexandria database"}, "values": {"mean_charges_e": {"Zr": 1.22, "Rh": -1.57, "In": -0.86}, "mean_basin_volumes_Å3": {"Zr": 15.9, "Rh": 21.8, "In": 25.8}}, "ground_state": {"method": "r²SCAN", "program": "our DFT code", "energy_above_hull_meV_per_atom": 96, "magnetic_order": "antiferromagnetic"}, "notes_on_the_results": {"notes": ["The remaining notes are on the crystal's structure and ground state.", "DFT often gives a metal weak moments that the real one lacks, so this one's may not be real."]}, "run_times": {"this_property": ["Our DFT code, r²SCAN single point with Bader charges (8 atoms, 1,350 k-points, spin-polarised): 2.1 min on 16 vCPUs (Intel Xeon)."]}}